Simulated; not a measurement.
{"formula": "Ca2GaVO6", "space_group": "P2_1/c", "property": "lattice thermal conductivity", "of": {"temperature_K": 600}, "method": {"name": "the phonons' Boltzmann equation with three-phonon, four-phonon and isotope scattering, and wave-like tunnelling between branches, on forces from r²SCAN", "program": "The DFT code, phono3py 4.13 and FourPhonon 1.3, with our own scripts for the force constants", "known_error": "In our tests near 300 K, some in PBEsol, crystals that were too anharmonic for this method or had imaginary modes came out at 0.3 to 4 times the measured value."}, "notes": ["The crystal is taken as perfectly ordered, and any mixing of its elements on one kind of site, as in a solid solution, would usually lower the conductivity, and greatly if their masses differ widely.", "Wavevectors q are in the reciprocal axes of the conventional cell.", "The remaining notes are on the crystal's structure and ground state.", "In our tests on thirteen oxides of pentavalent V, the gap in r²SCAN was from 13% narrower than the measured one to 30% wider, and more often wider."], "caution": "Some of these results are doubtful; see the notes after them.", "structure": {"cell": {"a": 5.296, "b": 5.364, "c": 9.187, "beta": 125.14}, "sites": [["Ca", "4e", 0.2575, 0.0406, 0.7494], ["Ga", "2a", 0, 0, 0], ["V", "2d", 0.5, 0, 0.5], ["O", "4e", 0.1854, 0.0148, 0.2564], ["O", "4e", 0.2547, 0.7058, 0.0365], ["O", "4e", 0.3333, 0.2181, 0.0378]], "relaxed_in": "r²SCAN", "starting_structure": "a calculated one from the Alexandria database"}, "values": {"conductivity_W_per_m_K": null}, "ground_state": {"method": "r²SCAN", "program": "dft", "energy_above_hull_meV_per_atom": 65, "magnetic_order": "none"}, "notes_on_the_results": {"notes": ["The conductivity isn't settled, since at 600 K the calculated widths of its phonons are on average 9.2% of their frequencies, and we trust this perturbation theory only up to 8%. The fitted force constants give no imaginary phonon.", "The solution itself came to 2.77 W/(m K), as a mean over directions. That and the figures below may be far off, and count as no values. In our tests, crystals that were too anharmonic mostly came out at 0.4 to 0.9 times their measured conductivities, but CuI at 4 times. The force constants were fitted to the forces in 70 randomly displaced supercells, with Born charges found by perturbation theory with r²SCAN.", "By direction, the solution came to 2.77 W/(m K) along a, 2.68 along b and 2.87 along c.", "The heat capacity is 3.62 MJ/(m³ K). In displacements as large as classical thermal motion's, the cubic forces are 21% of the harmonic ones. The strongest bonds set that figure, which says little of a loosely held atom. Over all the modes, most of which carry little heat, the phonons' widths are on average 9.2% of their frequencies. Four-phonon collisions make 15% of the scattering of those that carry the heat.", "Half of the heat is carried by phonons below 90 cm⁻¹, and nine tenths below 289, in a spectrum that reaches 797. Half is carried by free paths of over 4.7 nm, in modes that hold 0.68% of the heat capacity. Half is carried by phonons that are faster than 3.7 km/s, and half by those that live longer than 1.3 ps. These medians follow whichever modes still carry the heat, so more scattering can raise them.", "By frequency, in steps of 50 cm⁻¹ from zero, the shares of the heat are 20, 36, 12, 11, 7, 4, 2 and 2%, with 5% above 400. By branch, counted from the lowest at each wavevector, the first 6 carry 18, 22, 20, 2, 3 and 1%, and the other 54 together 34%.", "These are the 8 modes with the largest shares of the heat on this mesh of 405 wavevectors, each with its number of equivalent wavevectors, its frequency, speed and lifetime, and their joint share: branch 3 at q = (1/9, 0, −1/5), ×2, 68 cm⁻¹, 8.2 km/s, 4.6 ps, 4.0%; branch 3 at q = (1/9, 0, 0), ×2, 72 cm⁻¹, 8.1 km/s, 3.8 ps, 3.4%; branch 2 at q = (0, 1/9, 0), ×2, 36 cm⁻¹, 5.1 km/s, 12 ps, 3.4%; branch 3 at q = (0, 1/9, 1/5), ×4, 95 cm⁻¹, 8.1 km/s, 2.1 ps, 3.1%; branch 3 at q = (0, 1/9, 0), ×2, 55 cm⁻¹, 7.7 km/s, 4.0 ps, 2.6%; branch 2 at q = (0, 0, 1/5), ×2, 46 cm⁻¹, 4.7 km/s, 7.0 ps, 2.1%; branch 3 at q = (0, 0, 1/5), ×2, 72 cm⁻¹, 7.9 km/s, 2.4 ps, 2.1%; branch 3 at q = (1/9, 1/9, −1/5), ×4, 86 cm⁻¹, 7.7 km/s, 1.6 ps, 2.0%. The modes nearest Γ also stand for the longer waves that the mesh misses, so their shares, and those of the lowest frequencies, depend on the mesh. The four-phonon rates are sampled at random, so the lifetime and share of a mode that is scattered mostly that way can be far off.", "It would be 10% higher without four-phonon scattering, the same with one isotope of each element, and the same by relaxation times, which treat every collision as resisting the flow. Tunnelling between modes gives 51% of it, or 1.4 W/(m K), which is left out of the shares of the heat above. Our own correction for the longest sound waves, which phono3py's mesh samples poorly, gives 8% of the conductivity. In grains of 100 nm, whose walls scatter every phonon, it is 2.61 W/(m K), or 94% as much. That includes 1.4 W/(m K) of tunnelling, which was calculated again with the walls' scattering added to the modes' widths. Of the heat in those grains, tunnelling aside, half is carried below 96 cm⁻¹ and nine tenths below 307, and the lowest three branches carry 55%. With tunnelling, the conductivity within such a grain is 2.62 W/(m K) along a, 2.52 along b and 2.71 along c. Tunnelling isn't calculated again for the mean values without four-phonon scattering and with one isotope of each element, but is held at 1.4 W/(m K).", "By the fitted force constants, the lowest optical mode at Γ is 115 cm⁻¹, moving the atoms mostly along b, with 46% of its kinetic energy on Ca and 40% on V; and the lowest mode of the waves that double the cell, at q = (0, 0, 1/2), is 89 cm⁻¹, moving the atoms mostly along a, with 32% of its kinetic energy on Ga, 26% on Ca, 23% on V and 19% on O. A mode can be low because its atoms are heavy, so these shares needn't show which atom is held most loosely.", "At 600 K its phonons are strongly damped. Heat then also shifts their frequencies, which is left out, and can change the value by a third or more.", "A separate calculation of its harmonic spectrum, by frozen waves, found no imaginary mode at its own wavevectors."]}, "run_times": {"this_property": ["Drawing of randomly displaced supercells: 3 s on 4 vCPUs (AMD EPYC).", "r²SCAN single point, 70 runs: from 6 s (80 atoms, 4 k-points) to 54 s (100 atoms, 2×2×2 k-mesh) on 16 vCPUs, summing to 19 min.", "r²SCAN single point, 4 runs (60 atoms, 6 k-points): 36 to 37 s each on 4 vCPUs (Intel Xeon), summing to 2.4 min.", "r²SCAN DFPT permittivity and Born charges with their ground state (20 atoms, 72 k-points, further k-points of its own for the field's response): 40 s on 16 vCPUs (Intel Xeon).", "phono3py and FourPhonon, phonon Boltzmann transport with three-phonon scattering and randomly sampled four-phonon processes, after a fit of force constants to given forces (20 atoms, 405 three-phonon q-points): 6.0 min on 16 vCPUs (AMD EPYC).", "Together these used 7.0 vCPU-hours."]}}